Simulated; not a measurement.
{"material": "amorphous Si₅₂Ge₃₄Al₁₄ oxide", "nominal_atomic_percent": {"Al": 4.78, "Ge": 11.6, "O": 65.87, "Si": 17.75}, "how_its_cells_were_made": "The learned potential PET-MAD-S 1.6 cooled 6 melts of about 100 atoms (starting temperature 3900 to 4400 K) at 86 to 96 K/ps, with its pressure corrected to DFT's, to 45% of their starting temperature, and then to 300 K in a few ps. VASP, in r²SCAN+rVV10 without spin, then relaxed each glass's atoms and volume at 0 K. Springs kept the hot anions from pairing. So fast a quench leaves more disorder than a real glass has, and the composition may really crystallise or unmix.", "cell": "Number 6 of 6. One cell's values scatter about the glass's.", "atoms_in_the_cell": {"Al": 4, "Ge": 12, "O": 66, "Si": 18}, "structure": {"method": "A learned potential's quench, last relaxed in r²SCAN+rVV10 by our DFT code.", "cubic_cell_side_angstrom": 11.222, "positions_angstrom": {"Al": [[0.21, 3.56, 10.04], [1.85, 9.33, 5.58], [10.34, 9.04, 1.83], [6.42, 2.58, 5.68]], "Ge": [[2.27, 4.26, 7.6], [10.39, 10.86, 6.23], [6.01, 10.89, 4.11], [6.94, 2.73, 0.28], [3.64, 9.56, 2.86], [8.35, 4.73, 9.77], [4.57, 10.31, 6.89], [6.28, 4.15, 3.02], [7.74, 6.87, 7.45], [2.88, 4.53, 10.73], [8.67, 7.46, 4.16], [5.38, 7.27, 4.08]], "O": [[10.27, 5.83, 1.46], [0.16, 5.0, 3.82], [6.17, 6.34, 6.92], [9.32, 8.21, 0.71], [1.69, 7.27, 8.78], [1.44, 0.47, 3.25], [1.31, 4.08, 0.07], [9.9, 10.67, 2.29], [0.88, 11.06, 5.65], [3.48, 5.39, 6.96], [5.38, 9.84, 5.37], [2.45, 2.58, 7.08], [4.95, 3.03, 2.94], [0.75, 4.81, 8.76], [2.7, 10.38, 1.34], [0.7, 8.87, 1.01], [0.56, 8.17, 5.74], [0.7, 0.95, 0.84], [1.32, 10.58, 10.21], [3.28, 6.23, 10.63], [7.16, 3.98, 1.54], [8.35, 5.41, 8.12], [4.84, 3.11, 6.04], [8.96, 1.4, 3.92], [8.5, 1.51, 9.13], [3.0, 9.6, 6.83], [9.93, 1.12, 6.95], [10.32, 9.52, 7.35], [4.24, 7.42, 8.38], [6.24, 1.17, 4.79], [7.46, 10.48, 3.23], [8.29, 6.12, 10.82], [3.17, 3.89, 9.14], [6.95, 3.7, 10.05], [7.8, 8.37, 8.31], [9.98, 8.2, 3.38], [9.84, 3.57, 5.32], [7.76, 10.94, 7.37], [2.39, 9.28, 3.95], [4.34, 7.31, 5.5], [7.0, 7.92, 4.31], [8.04, 1.37, 0.41], [10.58, 6.9, 7.81], [4.61, 8.1, 2.73], [5.57, 9.74, 8.2], [8.78, 5.79, 3.67], [9.75, 3.86, 10.17], [3.04, 1.8, 1.64], [5.42, 1.93, 0.54], [7.35, 3.51, 4.35], [4.02, 4.1, 0.75], [10.02, 11.16, 10.56], [0.43, 1.88, 9.62], [10.86, 6.64, 10.35], [9.43, 10.33, 4.91], [9.01, 7.45, 6.02], [4.51, 0.79, 7.25], [7.62, 2.42, 6.87], [1.02, 4.63, 6.29], [3.13, 1.15, 5.1], [9.53, 3.59, 2.72], [5.61, 5.63, 3.54], [3.0, 8.71, 10.54], [4.71, 10.91, 2.9], [7.55, 10.44, 9.94], [0.82, 2.49, 4.71]], "Si": [[9.66, 6.73, 0.23], [0.35, 6.4, 8.96], [1.83, 9.51, 0.09], [10.07, 5.13, 2.86], [0.21, 3.96, 5.1], [4.33, 2.7, 1.47], [1.95, 0.67, 1.77], [10.52, 8.03, 6.69], [8.52, 0.47, 10.36], [1.57, 1.09, 4.72], [7.16, 9.87, 8.46], [4.52, 6.59, 6.98], [8.96, 11.04, 3.5], [8.4, 1.23, 7.55], [0.28, 0.59, 10.53], [3.77, 1.97, 6.4], [3.11, 7.41, 9.56], [8.96, 2.98, 4.1]]}}, "density": {"method": "The volume that VASP's r²SCAN+rVV10 gave after the learned potential's quench.", "known_error": "It was 4% from the measured density (root mean square) in 45 oxide glasses and dense films.", "g_per_cm3": 2.99}, "thermal_conductivity": {"method": "Calculated by the harmonic theory of Allen and Feldman, in r²SCAN+rVV10 without spin, by our plane-wave PAW DFT code. That relaxed the cell's atoms again at its volume, to 0.003 eV/Å, and found its force constants by perturbation theory, at 500 eV and Γ. They were interpolated to 4×4×4 wavevectors, with the long-ranged forces of the Born charges. A mode's diffusivity sums its couplings to the others by the heat flux, and we gave that sum's delta function a Gaussian's standard deviation of 1.4 meV, which is four spacings of the lower half of the modes. The modes have Bose–Einstein statistics, and the structure is frozen at every temperature. Anharmonicity, the long free paths of sound waves, any electrons' heat and a film's interfaces are left out.", "known_error": "It usually reads low, and it failed its check on films. For about 55 bulk oxide glasses at room temperature, it gave a median 0.8 of the measured value, and 0.65 to 1.1 for eight in ten. About a quarter of those were measured as diffusivities, which we multiplied by our own heat capacities. For 19 oxide and nitride films the median was 0.8 too, but that range was 0.5 to 1.6, and it predicted the changes between one laboratory's films no better than assuming none. In–Zn and In–Ga–Zn oxides read 0.45 to 0.75, and no oxide of Hf or Zr could be checked. Other temperatures are nearly unchecked, and the cold values can be much lower still, as Si₃N₄'s was at 100 K.", "at_300_k_w_per_m_k": 0.706, "along_x_y_and_z_at_300_k_w_per_m_k": [0.751, 0.737, 0.629], "by_temperature_w_per_m_k": {"100 K": 0.389, "150 K": 0.518, "200 K": 0.602, "250 K": 0.661, "300 K": 0.706, "400 K": 0.767, "500 K": 0.805, "600 K": 0.831}}, "dielectric_response": {"method": "Perturbation theory in r²SCAN+rVV10 by our DFT code, on a shifted 2×2×2 mesh, with the ions' part from the harmonic modes at Γ. One soft mode can dominate that part in a cell.", "known_error": "These weren't themselves checked against measurements. In 356 oxide cells both constants were a median 2% above those of a method in VASP, whose static constant erred by about 25% against measured oxides. That one was 1.6 to 1.8 times too high for five of nine films with much La or Zr, and only 0.4 to 0.6 of the four highest measured constants, those of Nb₂O₅, SrTa₂O₆, LaLuO₃ and a bismuth borate.", "electronic_dielectric_constant": 2.47, "static_dielectric_constant": 5.16, "mean_born_charges_e": {"Al": 2.72, "Ge": 3.28, "O": -1.65, "Si": 3.25}}, "run_times": ["r²SCAN+rVV10 relaxation, perturbation theory with a field and Allen–Feldman sums in our DFT code (100 atoms): 501 s on 16 vCPUs (AMD EPYC)."]}